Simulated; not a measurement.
{"formula": "In2S3", "space_group": "R-3c", "property": "barrier to an ion's migration", "of": {"ion": "In", "charge": 3, "mechanism": "interstitial", "path": "the easiest"}, "method": {"name": "HSE06 in a supercell, on paths from nudged elastic bands in the learned potential PET-MAD", "program": "The DFT code, with UPET 0.3.1 and ASE 3.30 for the paths", "known_error": "In our tests on 21 barriers of charged defects in insulators, nearly all of them vacancies, HSE06 missed the measured one by 0.16 eV on average and was too low in 17, where r²SCAN missed by 0.13 eV; none of those had a charge of over 2, for which supercells err more."}, "notes": ["The barrier is the least energy, above the lowest form of one isolated interstitial, at which the hops that were found join into an endless path. The energy to make the interstitial, its binding to other defects, and zero-point motion are left out.", "The potential's own figures, the hops' lengths and the size corrections come from structures that the learned potential PET-MAD relaxed and DFT didn't. The potential was trained on r²SCAN, and has no notion of charge.", "Each energy has its own size correction, for the strain between the defect and its periodic copies, which the potential finds in a cell of 320 atoms. By a sum over point charges, the charge's interaction with its copies makes the barrier too high by about 0.6 eV divided by the static permittivity, which wasn't calculated.", "HSE06 samples the supercell's whole zone with one special k-point.", "The search follows a limited number of forms and hops, and can miss a lower path.", "Fixed settings of the search for hops, unless a run says otherwise: BFGS relaxes the defect's forms to 0.015 eV/Å or for 150 steps, whichever comes first. Each hop is first relaxed halfway along, in up to 5 of the roomiest ways past the atoms in between. Only hops that may bear on a barrier, and a few more, get a band, by one of those ways. Another way gets one only if its middle lies below that band's top, so a lower way can be missed. A band starts with 5 to 9 images between its ends, and has springs of 1 eV/Å² and the improved tangent. FIRE moves it to 0.3 eV/Å or for 25 steps, and then, with its top image climbing and looser limits for the others, to 0.04 eV/Å or for 80 steps. A band that passes a resting place is split there. A top image that hasn't settled is then moved on its own, by BFGS. A hop is given up if its ends relax to other places, if over 0.12 eV/Å is left on its top image, or if an atom jumps over 2.2 Å between images. In a larger cell BFGS relaxes each form and saddle to 0.01 eV/Å or for 110 steps, with a saddle kept from moving along its unstable mode, or along its band if none is found. It counts as lost there if its fastest atom's distance to one of its 4 nearest neighbours changes by over 0.3 Å. Any band still running 120 minutes into the search is stopped, and so is any relaxation at 180 minutes.", "Fixed settings of the denser bands in PET-MAD: up to 12 hops that still have no saddle, and may decide the easiest path or the barrier that was asked for, get such bands from two starts, and keep the lower. Those have 7 to 35 images between their ends, whatever number the run has set, and springs of 5 eV/Å². FIRE moves them whole for up to 250 steps, and only then do their top images climb, by BFGS. They are given up 220 minutes into the search, and in this potential the search's other two limits on time are 180 minutes longer than usual.", "Fixed settings of DFT's correction of a hop: it takes up to 10 quasi-Newton steps, which start from the potential's force constants and move no atom over 0.2 Å. They end once the next is predicted to change the energy by under 0.02 eV, or 0.06 after the last that is allowed, and that change is added. A saddle whose first forces reach 0.15 eV/Å (rms) is also tested by a step off it, if any step is left. HSE06 takes its own such steps after the semilocal functional's, from that one's geometry and force constants wherever it has settled the cell.", "The remaining notes are on the crystal's structure and ground state.", "The measured crystal that matches it was made under high pressure, and may be only metastable at normal pressure.", "A real form can lie above another if it is made at high pressure or temperature. DFT can also misrank two forms, as r²SCAN puts rutile above anatase, and hcp Co above bcc."], "structure": {"cell": {"a": 6.6, "c": 17.729}, "sites": [["In", "12c", 0, 0, 0.1456], ["S", "18e", 0.2996, 0, 0.25]], "relaxed_in": "r²SCAN", "starting_structure": "a measured one from the Crystallography Open Database"}, "values": {"barrier_eV": 1.14, "path_crosses_the_crystal": "in all three directions", "hops_calculated_in_DFT": [{"between": "two like interstitial sites", "atoms_move_in_step": false, "atoms_move_by_Å": [3.83, 2.58], "saddle_above_the_lowest_form_eV": 1.14}], "neighbours_of_the_ion_that_moves_farthest": {"at_the_limiting_saddle": "3 S at 2.35 to 2.48 Å, 2 more S at 3.01 to 3.14 Å and 4 In at 3.26 to 3.76 Å", "nearest_other_atom_there": "S at 3.83 Å", "nearest_S_there_had_they_not_moved": "1.82 to 2.93 Å"}, "size_correction_in_the_barrier_eV": -0.01, "by_the_learned_potential_alone": {"barrier_eV": 1.25, "energies_along_the_limiting_hop_without_size_correction_eV": [0.0, 0.25, 0.67, 0.56, 0.49, 0.7, 1.02, 1.26, 1.11, 0.92, 0.22, 0.0], "limiting_hop_bows_by_Å": 0.7}}, "ground_state": {"method": "r²SCAN", "program": "dft", "energy_above_hull_meV_per_atom": 21, "magnetic_order": "none"}, "notes_on_the_results": {"notes": ["The supercell has 80 atoms and repeats every 13.2 Å, with the crystal's lattice held. The interstitial is made by adding In³⁺, against a uniform background charge, so no polaron goes with it. A real interstitial may take a lower charge than that. The lattice is r²SCAN's, and HSE06's own could give another barrier. The potential has no notion of charge, so its own energies may be those of another charge.", "As the potential relaxes it, without DFT, the interstitial is at (0.00, 0.00, 0.00), with 6 S at 2.63 Å and 2 In at 3.13 Å.", "In the potential, and before any correction for the cell's size, the limiting hop has a resting place on the way, 0.77 eV below the saddle.", "For comparison, r²SCAN by the DFT code puts the limiting saddle 1.26 eV above the same form of the interstitial, with the same correction for the cell's size, where HSE06 has 1.14.", "On the interstitial as r²SCAN had relaxed it, HSE06 found forces of 0.04 eV/Å (rms), for which the change from relaxing, under 0.02 eV, was only estimated. On the saddle as r²SCAN had relaxed it, HSE06 found forces of 0.05 eV/Å (rms), and took 1 step, which moved atoms by up to 0.10 Å.", "Of 4 candidate hops, the potential has a finished band for 1. Those with no finished band include one of 4.82 Å along ⟨2 −2 1⟩, whose roughly relaxed middle lies at 1.91 eV.", "In the supercell the potential has 1.26 eV for the saddle that limits its own easiest path, and on the same structures, with no atom moved, a second potential, PET-OMat, has 1.11 eV.", "The remaining notes are on the crystal's structure and ground state.", "The crystal lies 21 meV per atom above another structure of this formula, a measured one (COD 4000813) in space group I4_1/amd.", "At its size, the gap in r²SCAN is typically 20 to 40% too narrow, by our tests, and can be under half the real one."]}, "run_times": {"this_property": ["HSE06 single point, 4 runs: from 10 s (10 atoms, 3×3×3 k-mesh) to 2.0 min (81 atoms, 1 k-point, charged cell) on 16 vCPUs (AMD EPYC), summing to 5.7 min.", "r²SCAN single point, 5 runs: from 7 s (10 atoms, 3×3×3 k-mesh) to 50 s (81 atoms, 1 k-point, charged cell) on 4 vCPUs (AMD EPYC), summing to 3.0 min.", "The learned potential PET-MAD, relaxations and nudged elastic bands for an interstitial's hops, then single points of the smaller cell in PET-OMat (81 atoms, at least 1 path, minima and saddles relaxed again with 321 atoms): 5.9 min on 16 vCPUs (AMD EPYC).", "The learned potential PET-MAD, finite-difference Hessian to precondition DFT's steps, 2 runs (81 atoms): 58 to 65 s each on 4 vCPUs (Intel Xeon).", "Together these used 3.4 vCPU-hours."]}}